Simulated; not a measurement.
{"formula": "TlBiOSe", "space_group": "P4/nmm", "property": "effective masses", "method": {"name": "r²SCAN+rVV10 without spin–orbit coupling or phonons, as the bare bands' conductivity masses, averaged over each edge's carriers at 300 K", "program": "The DFT code and BoltzTraP2 26.3.1", "known_error": "Without spin–orbit coupling, masses in compounds of Tl, Pb, Bi, Po or At can be far off, and in our tests on two lead chalcogenides were about four times the measured ones or more."}, "notes": ["A carrier's mass is the harmonic mean over directions.", "The distance to the next band is the least at one k-point, among the states within 0.1 eV of the edge.", "Spin–orbit coupling on its heavy atoms can change the masses markedly.", "Coordinates of k are in the reciprocal axes of the conventional cell.", "The remaining notes are on the crystal's structure and ground state.", "Without spin–orbit coupling, the gap in r²SCAN+rVV10 of a compound of Pb, Bi or Po can be far wider than the real one, as it is in PbTe and Bi₂Te₃.", "With spin–orbit coupling a gap in r²SCAN+rVV10 is usually too narrow, so it needn't be nearer the real one than the gap without."], "caution": "Some of these results are doubtful; see the notes after them.", "structure": {"origin_choice": 2, "cell": {"a": 3.863, "c": 12.134}, "sites": [["Tl", "2c", 0.25, 0.25, 0.3914], ["Bi", "2c", 0.25, 0.25, 0.1041], ["O", "2a", 0.75, 0.25, 0], ["Se", "2c", 0.25, 0.25, 0.7455]], "relaxed_in": "r²SCAN+rVV10", "starting_structure": "a calculated one from the Open Quantum Materials Database"}, "values": {"electron_mass_mₑ": 0.21, "electron_masses_by_direction_mₑ": {"in the ab plane": 0.18, "along c": 0.29}, "electron_density_of_states_mass_mₑ": 0.49, "effective_density_of_conduction_states_at_300_K_per_cm3": 8.7e+18, "conduction_bottom_at": "M", "distance_to_the_next_conduction_band_eV": 0.0, "hole_mass_mₑ": 0.59, "hole_masses_by_direction_mₑ": {"in the ab plane": 0.62, "along c": 0.54}, "hole_density_of_states_mass_mₑ": 1.6, "effective_density_of_valence_states_at_300_K_per_cm3": 4.9e+19, "valence_top_at": "near k = (0.14, 0.14, 0)", "distance_to_the_next_valence_band_eV": 0.0}, "ground_state": {"method": "r²SCAN+rVV10", "program": "dft", "energy_above_hull_meV_per_atom": 24, "magnetic_order": "none"}, "notes_on_the_results": {"notes": ["Two bands meet at the conduction bottom, to within 5 meV.", "The valence band comes within 0.02 eV of its top at a point near k = (0.14, 0.14, 0) too.", "HSE06 puts the conduction bottom at Γ, so the electrons' masses may differ from these.", "With spin–orbit coupling the conduction bottom is at Γ, so the electrons' masses may differ from these.", "The remaining notes are on the crystal's structure and ground state.", "The crystal's relaxation began in space group C2/m with 8 atoms in the primitive cell, and ended within 0.03 Å of the higher symmetry of space group P4/nmm."]}, "run_times": {"this_property": ["r²SCAN+rVV10 single point with band energies, 5 runs (8 atoms, 128 k-points): from 8 s (bands at 291 k-points) to 29 s (bands at 86 k-points) on 16 vCPUs (Intel Xeon), summing to 72 s.", "r²SCAN+rVV10 single point with band energies (8 atoms, 128 k-points, bands at 1 k-point): 14 s on 4 vCPUs (Intel Xeon).", "BoltzTraP2, band interpolation and Boltzmann transport (8 atoms, 5 bands, 603 irreducible k-points): 6 s on 4 vCPUs (Intel Xeon).", "Together these used 21 vCPU-minutes."]}}